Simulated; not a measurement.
{"formula": "CrFe2Ru", "space_group": "P4/mmm", "property": "Mössbauer parameters", "of": {"nucleus": "99Ru"}, "method": {"name": "r²SCAN", "program": "dft", "known_error": "In our tests its isomer shifts missed 11 measured ones by 0.06 mm/s on average, of a range of 1.9."}, "notes": ["The parameters are for atoms at rest. Velocities are for the γ ray of 89.4 keV. The coupling is eQVzz, for the excited level's tabulated quadrupole moment Q of +231 mb (Stone, IAEA, INDC(NDS)-0833, 2021).", "The hyperfine field rests on the calculated magnetic order, leaves out its orbital and dipolar parts, which can be as large, and isn't given as a value. In our tests on two oxides, with parallel spins, it was 0.9 and 2.9 times the measured one.", "The isomer shift is against Ru metal, from the density at the nucleus by a straight line that is fitted to the measured shifts of 11 sites. Four of those are complex ions, which we calculated in salts of our own choice. We haven't compared this nucleus's calculated couplings with measured ones.", "The gradients are those of the magnetic state, whose order, uneven filling of the orbitals or slight distortion can give a site a gradient or an asymmetry that the structure's symmetry forbids.", "The remaining notes are on the crystal's structure and ground state.", "r²SCAN puts the magnetic metals Cr, Fe and Co too low in energy beside many of their compounds, so one that has been made can seem unstable, most of all where that element is among its competing phases.", "r²SCAN can give a metal moments that are too large, or that the real one lacks, and can choose the wrong order."], "caution": "The crystal's structure or ground state is in some doubt; see the notes after the results.", "structure": {"cell": {"a": 3.726, "c": 3.684}, "sites": [["Cr", "1a", 0, 0, 0], ["Fe", "2e", 0, 0.5, 0.5], ["Ru", "1c", 0.5, 0.5, 0]], "relaxed_in": "r²SCAN", "starting_structure": "a calculated one from the Alexandria database"}, "values": {"sites": {"Ru": {"isomer_shift_mm_per_s": -0.01, "quadrupole_coupling_mm_per_s": -0.24, "Vzz_1e21_V_per_m2": -3.13, "asymmetry": 0, "Vzz_axis": "along c", "contact_hyperfine_field_T": null}}}, "ground_state": {"method": "r²SCAN", "program": "dft", "energy_above_hull_meV_per_atom": 99, "magnetic_order": "ferrimagnetic"}, "notes_on_the_results": {"notes": ["At Ru the calculation gives a contact hyperfine field of −30.6 T, counted as positive along the crystal's net spin moment.", "By Löwdin's projections, Ru's d orbitals hold 7.52 electrons, and dxy + dx²−y² − (dxz + dyz)/2 − dz² is −0.02, with z along the axis of Vzz. These counts move charge from anions to cations, so they compare only between sites with like neighbours, and to about 0.03 electron. A positive imbalance makes Vzz more positive, but uneven p orbitals, which aren't counted, often outweigh it.", "The remaining notes are on the crystal's structure and ground state.", "The ground state leaves out spin–orbit coupling, which is strong on Ru, and can change or remove the moments, and with them the order and any gap."]}, "run_times": {"this_property": ["r²SCAN single point with electric field gradients, 2 runs (4 atoms, spin-polarised): 47 s (7,260 k-points) and 89 s (18,522 k-points) on 16 vCPUs (AMD EPYC).", "r²SCAN single point (4 atoms, 3,888 k-points, spin-polarised): 94 s on 4 vCPUs (AMD EPYC).", "Together these used 43 vCPU-minutes."]}}